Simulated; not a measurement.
{"formula": "HgZnS2", "space_group": "P-4m2", "property": "point defect", "of": {"defect": "Zn vacancy"}, "method": {"name": "r²SCAN supercell at one k-point, searched from several starting structures in PBEsol, corrected for its size, and set against HSE06's band edges", "program": "VASP 6.6.1, with our DFT code for the band edges and the permittivity, and pydefect 0.10.1 for the correction"}, "notes": ["Charges from +4 to −2 were calculated, in a supercell of 48 atoms whose images lie 10.6 Å apart. There, at one mean-value k-point, away from Γ, VASP relaxed 34 defect structures with PBEsol, and then, with r²SCAN, the best at each charge that the defect held. A relaxation stops, often at its first step in the second functional, once it is predicted to gain under 4 meV more in the first or 8 meV in the second, and that gain is counted. One that runs out of steps may have up to 50 meV left. The size correction (after Kumagai and Oba) uses a static permittivity of 11.9 to 17.4 by axis."], "caution": "Some of these results are doubtful; see the notes after them.", "values": {"host_band_gap_eV": 1.54, "stable_charges": [4, 2, -2], "further_charges_may_be_stable": true, "transition_levels": [{"charges": "+4/+2", "above_valence_band_eV": 0.22, "below_conduction_band_eV": 1.31}, {"charges": "+2/-2", "above_valence_band_eV": 0.58, "below_conduction_band_eV": 0.95}], "formation_energy_with_fermi_level_at_valence_band_top_eV": {"+4": 0.32, "+3": 0.69, "+2": 0.76, "+1": 1.71, "0": 1.95, "-2": 3.09}, "formation_energy_with_fermi_level_in_mid_gap_eV": 1.56, "growth_for_these_energies": {"favours_the_defect": "most", "chemical_potentials_from_elements_at_0_K_eV": {"Zn": -1.96}, "in_equilibrium_with": ["the phases into which the crystal would decompose, in its place", "elemental S", "solid ZnS from the Materials Project"]}, "opposite_growth": {"chemical_potentials_from_elements_at_0_K_eV": {"Zn": -1.48}, "in_equilibrium_with": ["the phases into which the crystal would decompose, in its place", "elemental Hg", "solid HgS from the Materials Project", "solid ZnS from the Materials Project"], "adds_to_formation_energy_eV": 0.48}, "capture_of_a_carrier": {"charge_before": 1, "captures": "hole", "zero_phonon_line_eV": 0.95, "relaxation_energy_eV": 1.26, "mean_phonon_energy_meV": null, "huang_rhys_factor": null, "classical_barrier_to_nonradiative_capture_eV": null, "emission_peak_if_radiative_eV": null, "emission_width_at_300_K_eV": null}}, "structure": {"cell": {"a": 3.963, "c": 5.744}, "sites": [["Hg", "1a", 0, 0, 0], ["Zn", "1c", 0.5, 0.5, 0.5], ["S", "2g", 0, 0.5, 0.28]], "relaxed_in": "r²SCAN", "starting_structure": "a calculated one from the Open Quantum Materials Database"}, "ground_state": {"method": "r²SCAN", "program": "our DFT code", "energy_above_hull_meV_per_atom": 34, "magnetic_order": "none"}, "notes_on_the_results": {"notes": ["Aligned by the mean electrostatic potential, HSE06's valence-band top lies 0.38 eV below r²SCAN's, and its conduction-band bottom 0.24 eV above r²SCAN's, whose gap is 0.91 eV with the supercell's settings. These values leave out spin–orbit coupling, which narrows the ground state's gap by 0.02 eV. Unless it is said below, a deep level stays put while those edges move, so its depth changes by that edge's shift.", "The level (+4/+2) takes more than one electron at once (negative U), and there the charge +3 lies 0.15 eV higher. The level (+2/−2) takes more than one electron at once (negative U), and there the charge +1 lies 0.36 eV higher, 0 lies 0.02 eV higher and −1 lies 0.12 eV higher with its hole self-trapped (and its self-interaction taken out).", "At a charge of −2, its 4 nearest S (at first 2.35 Å away) move about 0.05 Å inwards. At a charge of +2, one S atom nearby moves 2.3 Å, into the empty site, and then has 2 S at 2.07 Å. At a charge of +4, one S atom nearby moves 2.0 Å, into the empty site, and then has 2 S at 1.98 to 2.11 Å, while one other S atom moves 1.9 Å towards the site, and 4 atoms have between them formed 3 S–S bonds of 1.98 to 2.12 Å.", "At a charge of 0 it or the atoms near it can rearrange, but the best such structure that was found misses being stable by 0.02 eV where it comes nearest: its 4 nearest S (at first 2.35 Å away) move by 0.1 to 0.5 Å inwards, and two S have formed a bond of 2.10 Å.", "These energies put the crystal 34 meV per atom above its competing phases of other formulas, so it is taken as level with them, which narrows the chemical potentials' range or fixes them.", "At a charge of +1 the defect can capture a hole from the valence-band top, which frees 0.95 eV. The atoms then rearrange, by 18.4 amu^½ Å in mass-weighted distance, and give 1.26 eV to phonons, which is more than that, so it gives off no light. An atom moves by 1.5 Å or more, so that distance is too long if a like site lies nearer. By the forces that set off that motion, the phonons' mean energy is 4 meV, and so the Huang–Rhys factor is 307. The two states' parabolas cross 0.02 eV up, which is the classical barrier to capture without light. Any error in HSE06's gap passes into these energies. This capture is at the level (+2/+1), 0.95 eV above the valence-band top and 0.59 eV below the conduction-band bottom. That isn't among the levels above, since the state at a charge of +1 misses being stable by 0.36 eV where it comes nearest. In that state, with one unpaired electron and 70% of the atoms' spin on two S, one S atom nearby moves 1.0 Å, and then has 1 S at 2.00 Å, while one other S atom moves 0.9 Å. One pair of parabolas doesn't describe so long a move, so the phonons' energy, the Huang–Rhys factor and the barrier can't be trusted. In our tests in GaN, this method's emission peaks were 0.15 to 0.9 eV too low.", "At a charge of 0 or above, the vacancy's holes can bond the anions around it in many ways. So further starting structures brought those anions together, or moved one towards the empty site. The most promising new structures, if any, were also relaxed in r²SCAN, and count where it finds them clearly lower. A still lower one isn't ruled out. That near the valence-band top, and at so high a charge, (+4/+2) may not lie in the gap at all, given the error of the correction for the cell's size.", "With the Fermi level at the valence-band top, the formation energy is 2.63 eV at a charge of −1. By these runs that charge is never stable.", "The level (+4/+2) lies inside r²SCAN's own valence band, and would leave the gap if it moved with that edge to HSE06's. Only the nearest neighbours are listed, so longer bonds may be left out.", "The remaining notes are on the crystal's structure and ground state.", "Learned potentials relaxed some other structures of this formula and put them higher, and DFT didn't calculate them, so one may still be lower.", "Without spin–orbit coupling, a narrow gap in r²SCAN of a compound of Sb, Te, Hg or Tl can be too wide as well as too narrow."], "on_the_method": {"known_error": "This sort of defect wasn't checked systematically, but donors' levels deeper than 0.1 eV were 0.4 eV from measured ones on average, and anion vacancies' 0.6 eV; formation energies were 0.5 eV off for Schottky and Frenkel pairs, nearly all in halides, and a like calculation of neutral oxygen vacancies was 0.8 eV off."}}, "run_times": {"this_property": ["Our DFT code, r²SCAN single point (4 atoms, 96 k-points): 6 s on 4 vCPUs (AMD EPYC).", "Our DFT code, HSE06 single point with band energies (4 atoms, 245 k-points, bands at 2 k-points): 23 s on 16 vCPUs (AMD EPYC).", "Our DFT code, r²SCAN single point with band energies (4 atoms, 216 k-points, bands at 4 k-points): 6 s on 4 vCPUs (AMD EPYC).", "Our DFT code, r²SCAN DFPT Γ-point phonons, permittivity and Born charges with their ground state (4 atoms, 256 k-points, 864-point k-mesh for the density and further k-points of its own for the field's response): 69 s on 4 vCPUs (AMD EPYC).", "pydefect, finite-size charge corrections, 41 runs: 2 to 4 s each on 4 vCPUs, summing to 92 s.", "Its runs, timed or not, include those on the perfect crystal, and any on an element, but not those behind its hull of competing phases."]}}